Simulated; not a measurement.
{"formula": "Hf4CoP", "space_group": "P4/mcc", "property": "surface energy and work function", "of": {"face": "(1 0 1)", "termination": "2 Hf, with CoP at 0.35 Å beneath it as cut"}, "method": {"name": "r²SCAN on a slab", "program": "dft", "known_error": "In our r²SCAN tests, work functions were 0.2 eV too low on average and up to 0.7 (37 faces of 16 crystals), and five elements' mean surface energies within 21% of measurement; compounds' are untested."}, "notes": ["The slab has no spin, so any moment that Co would take up at the face is left out.", "The surface stress is rough: in our test on one face of a metal, it went from 0.8 to 1.9 N/m with the mesh and the thickness.", "The slab is bare and stoichiometric. A learned potential (PET-OMat) chose its cut and starting positions, from which r²SCAN relaxed it. A reconstruction may have been missed, and no other thickness was tried.", "The values leave out spin–orbit coupling.", "The remaining notes are on the crystal's structure and ground state.", "r²SCAN puts the magnetic metals Cr, Fe and Co too low in energy beside many of their compounds, so one that has been made can seem unstable, most of all where that element is among its competing phases."], "values": {"surface_energy_J_per_m2": 1.98, "work_function_eV": 3.66, "tensile_surface_stress_averaged_over_directions_N_per_m": 2.4, "outer_atoms_move_out_from_slab_middle_A": {"Hf": -0.14}}, "structure": {"cell": {"a": 6.318, "c": 5.356}, "sites": [["Hf", "8m", 0.1577, 0.3296, 0], ["Co", "2a", 0, 0, 0.25], ["P", "2c", 0.5, 0.5, 0.25]], "relaxed_in": "r²SCAN", "starting_structure": "a calculated one from the Materials Project", "slab": {"atoms": 36, "thickness_A": 12.3, "surface_cell": {"a": 6.32, "b": 8.28, "gamma": 90.0}}}, "ground_state": {"method": "r²SCAN", "program": "dft", "energy_above_hull_meV_per_atom": 101, "magnetic_order": "none"}, "notes_on_the_results": {"notes": ["The cut breaks 34.4 Hf–Hf (2.93 to 3.44 Å), 7.6 Hf–Co (2.67 Å), 7.6 Hf–P (2.76 Å), 1.9 Co–Co (2.68 Å) and 1.9 P–P (2.68 Å) bonds per nm², for the two new faces together."]}, "run_times": {"this_property": ["The learned potential PET-OMat, first guess at the structure, which DFT may not use (12 atoms): 10 s on 4 vCPUs (AMD EPYC).", "The learned potential PET-OMat, screening and relaxations of candidate slabs, 3 runs (at most 112 atoms): from 52 s (1 face) to 3.7 min (13 faces) on 16 vCPUs (AMD EPYC), summing to 5.8 min.", "r²SCAN relaxation in a fixed cell, 5 runs (cell with vacuum): from 59 s (24 atoms, 36 k-points, 6 steps) to 2.7 min (48 atoms, 18 k-points, 7 steps) on 16 vCPUs, summing to 7.9 min.", "r²SCAN single point, 10 runs: from 18 s (12 atoms, 1,053 k-points) to 2.7 min (48 atoms, 55 k-points, cell with vacuum) on 16 vCPUs, summing to 12 min.", "Together these used 7.0 vCPU-hours.", "These runs were for 5 cuts of its faces together."]}}